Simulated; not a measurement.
{"formula": "TaPdPt6", "space_group": "P4/mmm", "property": "relaxed structure and formation energy", "method": {"name": "r²SCAN", "program": "our DFT code", "known_error": "On alloys and other crystals with few anions or none in our tests, it missed measured formation enthalpies by 0.05 eV per atom and volumes by 1.5% on average. Its competing phases and elements may have used any of our builds. Put on one zero, their energies agreed within 0.13 meV per atom in nine of ten, but about one magnetic run in fifty ended in another state."}, "notes": ["A learned potential took the relaxation's first steps, and DFT finished it. No distortion of lower symmetry was looked for, except any that an order of spins or orbitals brings, so the crystal may be unstable against one.", "The values with spin–orbit coupling rest on a further run, with no atom moved. All the others leave it out. In our tests on six compounds, our DFT code and VASP differed by 0.01 eV per atom on average in the coupling's effect on the formation energy.", "The hull is built from a list of measured and predicted phases of these elements, in the same method. Most of those were relaxed by a learned potential and then loosely by DFT, which in a few left the potential's cell as it was.", "In our tests the cohesive energies of 22 transition metals missed by 0.4 eV per atom on average, and a compound carries its elements' errors in proportion.", "The states at the Fermi level are averaged over about 0.1 eV.", "A label such as Pt1 counts that element's sites, in the structure's order.", "The formation energy is relative to bcc Ta, fcc Pd (ferromagnetic in r²SCAN, unlike the real metal; the moments lower that metal by about 10 meV per Pd atom) and fcc Pt.", "Our list of phases has no other structure of this formula, so none was compared."], "values": {"formation_energy_eV_per_atom": -0.469, "energy_above_hull_meV_per_atom": 0, "cohesive_energy_eV_per_atom": 6.24, "band_gap_eV": 0.0, "states_at_fermi_level_per_eV_per_atom": 0.9, "unenhanced_sommerfeld_coefficient_mJ_per_K2_per_mol_of_atoms": 2.12, "density_g_per_cm3": 19.69, "volume_Å3_per_atom": 15.37, "magnetic_order": "none", "formation_energy_with_spin_orbit_eV_per_atom": -0.452, "band_gap_with_spin_orbit_eV": 0.0, "states_at_fermi_level_with_spin_orbit_per_eV_per_atom": 0.93, "dimensions_of_bonding": 3, "is_polar": false, "nearest_neighbours_Å": {"Pt–Pt": 2.75, "Ta–Pt": 2.76, "Pd–Pt": 2.8}, "neighbours": {"Ta": "12 Pt (8 at 2.76 and 4 at 2.80 Å) [cuboctahedron]", "Pd": "12 Pt (4 at 2.80 and 8 at 2.81 Å) [cuboctahedron]", "Pt1": "8 Pt at 2.79 Å, 2 Ta at 2.80 Å and 2 Pd at 2.80 Å [cuboctahedron]", "Pt2": "8 Pt (2 at 2.75, 4 at 2.79 and 2 at 2.85 Å), 2 Ta at 2.76 Å and 2 Pd at 2.81 Å [cuboctahedron]"}, "shortest_distances_of_other_pairs_Å": {"Ta–Ta": 3.92, "Pd–Pd": 3.92, "Ta–Pd": 3.96}, "lowest_mixture_of_other_formulas": [{"formula": "TaPd2Pt5", "space_group": "I4/mmm", "share_of_atoms": 0.5, "formation_energy_eV_per_atom": -0.455, "structure_is_from": "Alexandria"}, {"formula": "TaPt8", "space_group": "I4/mmm", "share_of_atoms": 0.45, "formation_energy_eV_per_atom": -0.445, "structure_is_by_analogy": true}, {"formula": "TaPt3", "space_group": "P2_1/m", "share_of_atoms": 0.05, "formation_energy_eV_per_atom": -0.769, "structure_is_from": "the Materials Project"}], "energy_above_that_mixture_meV_per_atom": -2}, "structure": {"cell": {"a": 5.598, "c": 3.923}, "sites": [["Ta", "1a", 0, 0, 0], ["Pd", "1c", 0.5, 0.5, 0], ["Pt", "2f", 0, 0.5, 0], ["Pt", "4k", 0.2453, 0.2453, 0.5]], "relaxed_in": "r²SCAN", "before_relaxation": {"source": "a guess, made by putting other elements into another crystal's structure, and relaxing or resizing it with learned potentials", "space_group": "P4/mmm", "cell": {"a": 5.625, "c": 3.899}, "sites": [["Ta", "1a", 0, 0, 0], ["Pd", "1c", 0.5, 0.5, 0], ["Pt", "2f", 0, 0.5, 0], ["Pt", "4k", 0.2451, 0.2451, 0.5]]}}, "notes_on_the_results": {"notes": ["The relaxed crystal is itself among the listed phases, one built by analogy with a form of TiPdPt₆.", "No lower state came from starting with parallel or opposed spins."]}, "run_times": {"relaxation_and_ground_state": ["The learned potential PET-MAD, first guess at the structure, which DFT may not use (8 atoms): 11 s on 4 vCPUs (AMD EPYC).", "Our DFT code, r²SCAN single point, 20 runs: from 8 s (8 atoms, 250 k-points, light settings) to 33 s (16 atoms, 160 k-points, spin-polarised, light settings) on 4 vCPUs (AMD EPYC), summing to 5.3 min.", "Our DFT code, r²SCAN single point (16 atoms, 160 k-points, spin-polarised, light settings): 17 s on 16 vCPUs (AMD EPYC).", "Our DFT code, r²SCAN relaxation (8 atoms, 300 k-points, 5 steps): 19 s on 4 vCPUs (AMD EPYC).", "Our DFT code, r²SCAN single point with band energies (8 atoms, 350 k-points, bands at 181 k-points): 21 s on 4 vCPUs (AMD EPYC).", "Our DFT code, r²SCAN single point with density of states (8 atoms, 250 k-points, 2,000-point k-mesh for the density of states): 24 s on 4 vCPUs (AMD EPYC).", "Our DFT code, r²SCAN+SOC single point with density of states (8 atoms, 250 k-points, 2,000-point k-mesh for the density of states): 24 s on 16 vCPUs (AMD EPYC).", "Together these used 37 vCPU-minutes."]}}